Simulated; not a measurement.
{"formula": "U2Fe3Si5", "space_group": "Ibam", "property": "orbital make-up of the electronic states", "method": {"name": "r²SCAN, with Löwdin's projections of the states", "program": "our DFT code", "known_error": "In our tests on 61 crystals, our DFT code and VASP agreed within 0.05 eV on a centre and 1 point on a share nine times in ten, but another choice of orbitals often changes a share by 10 to 60% of itself, and typically moves a centre by 0.1 eV, or by 0.3 for an early metal's d and 0.7 for a metal's p."}, "notes": ["Our DFT code projects the states on free atoms' orbitals, made orthogonal by Löwdin's method, and our own script averages over energy, so counts and shares are approximate.", "A shell's centre is the mean energy of the middle 80% of its filled states, over all its element's atoms, and its marks are the means around their 10% and 90% points. Its count includes its share of the bonds, so a formally empty shell has one too.", "Energies are from the Fermi level, and states are counted down to −12 eV, or −17 for U 6d and Si 3p. A shell may have gaps between its marks, so its centre is a mean and needn't be a level. Weight in a distant band can pull a mark far out, and the centre too.", "In reality the 5f states of U are much changed by spin–orbit coupling and by correlation, which are left out, so their figures are only a rough guide.", "Densities of states are of both spins, and are converged to about 5%, except beside narrow peaks and in dips. Those at the Fermi level are averaged over about 0.1 eV, so beside a steep edge they take in its tail.", "The rest of the states lies in shells that aren't named, such as most elements' outer s, or in no orbital, as between the atoms. Most metals' empty p shells aren't projected on, so their neighbours' counts and shares take in part of that weight.", "The d shell of U is wide enough to take in part of the neighbours' states, so its weight in the filled states and at the Fermi level can be too high.", "The remaining notes are on the crystal's structure and ground state.", "r²SCAN puts the magnetic metals Cr, Fe and Co too low in energy beside many of their compounds, so one that has been made can seem unstable, most of all where that element is among its competing phases.", "A partly filled 5f shell has several states in r²SCAN, and a calculation can end in one that is up to 0.1 eV per atom above the lowest, with another gap and another ranking of the magnetic orders. In our tests, r²SCAN's volumes for metals with moments on uranium ran from 4% too small to 7% too large. An order of the 5f electrons can distort a crystal far more here than it really does: in our tests it strained a cubic one by 3.5%.", "DFT can miss strong correlation in the 5f bands of uranium, so the real states at the Fermi level may be quite different.", "r²SCAN can give a metal moments that are too large, or that the real one lacks, and can choose the wrong order."], "caution": "The crystal's structure or ground state is in some doubt; see the notes after the results.", "values": {"filled_shells": {"U 6d": {"electrons_per_atom": 3.1, "centre_eV": -3.57, "lower_mark_eV": -8.7, "upper_mark_eV": -0.8}, "U 5f": {"electrons_per_atom": 2.9, "centre_eV": -0.78, "lower_mark_eV": -2.8, "upper_mark_eV": -0.2}, "Fe 3d": {"electrons_per_atom": 7.0, "centre_eV": -2.18, "lower_mark_eV": -4.2, "upper_mark_eV": -0.6}, "Si 3p": {"electrons_per_atom": 2.7, "centre_eV": -3.9, "lower_mark_eV": -8.0, "upper_mark_eV": -1.4}}, "states_at_the_fermi_level_per_eV_per_atom": 0.58, "mean_states_per_eV_per_atom_in_ranges_from_the_fermi_level": {"−1.5 to 0 eV": 1.0, "−0.3 to 0 eV": 0.85, "0 to 0.3 eV": 0.57, "0 to 1.5 eV": 1.03}, "shares_at_the_fermi_level_percent": {"U 5f": 50, "Fe 3d": 29, "Si 3p": 9, "U 6d": 8, "the rest": 4}, "states_at_the_fermi_level_per_eV_per_atom_of_its_element": {"U 6d": 0.24, "U 5f": 1.46, "Fe 3d": 0.56, "Si 3p": 0.1}}, "structure": {"cell": {"a": 9.437, "b": 11.712, "c": 5.435}, "sites": [["U", "8j", 0.2274, 0.3639, 0], ["Fe", "4a", 0, 0, 0.25], ["Fe", "8j", 0.0964, 0.6455, 0], ["Si", "4b", 0.5, 0, 0.25], ["Si", "8g", 0, 0.21, 0.25], ["Si", "8j", 0.163, 0.0941, 0]], "relaxed_in": "r²SCAN", "starting_structure": "a calculated one from the Materials Project"}, "ground_state": {"method": "r²SCAN", "program": "our DFT code", "energy_above_hull_meV_per_atom": 8, "magnetic_order": "antiferromagnetic"}, "notes_on_the_results": {"notes": ["Within 1.5 eV of the Fermi level the density of states, per eV and atom and averaged over about 0.1 eV, is highest (1.79) at the upper end of that range. Within 1.5 eV of the Fermi level it is lowest (0.48) at +0.50 eV.", "The remaining notes are on the crystal's structure and ground state.", "The crystal's relaxation began in space group C2/c with 20 atoms in the primitive cell, and ended within 0.03 Å of the higher symmetry of space group Ibam.", "The crystal lies 8 meV per atom above another structure of this formula, one from the Materials Project in space group Ibam too but with its atoms arranged differently.", "The ground state's moments on uranium are the spins alone, without the orbital moments that spin–orbit coupling brings. The real moments on uranium, and their order, may be quite different, and in many such metals they vanish.", "In its magnetic order, a distortion shifts atoms by up to 0.03 Å, which is averaged out in the structure that is given."]}, "run_times": {"this_property": ["Our DFT code, r²SCAN single point with density of states (40 atoms, 105 k-points, 585-point k-mesh for the density of states, spin-polarised): 27 min on 16 vCPUs (AMD EPYC)."]}}